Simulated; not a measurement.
{"material": "amorphous Si₃₅Ge₃₁Se₃₄", "family": "infrared chalcogenide glasses", "design": {"base": "Se", "second": "Ge", "second_percent": 31, "third": "Si", "third_percent": 35, "fourth": null, "fourth_percent": 0}, "nominal_atomic_percent": {"Ge": 31.0, "Se": 34.0, "Si": 35.0}, "method": "One cell of this glass, which learned potentials quenched from the melt and DFT then relaxed. One cell's values scatter about the glass's. The melts were cooled under a load, which was chosen to bring six trial glasses near their measured densities. So fast a quench leaves more disorder than a real glass has, and the composition may really crystallise or unmix. VASP then calculated the cells in r²SCAN+rVV10 at one k-point, without spin. A cell counts as relaxed if no force is over 0.15 eV/Å. A learned potential proposes how the ions follow a strain or a field, and directions in which it slides are pinned. That can leave one cell's modulus a fifth too high. The moduli are Voigt's averages, an upper bound. Neighbours are counted within 0.4 Å of the sum of their covalent radii but not across four-membered rings, and their means are over the atoms. The mean bond length averages each kind of bond's median. The formation energy is from the elements' crystals and molecules, whose runs had their own cutoff and k-meshes, with no correction. The electrons' responses are plain r²SCAN's. The spectrum is of independent electrons on a finer mesh, with the empty bands raised by HSE06's shift. Tauc's line is fitted where α is 100,000 to 400,000 per cm. The index is at 1550 nm, from that spectrum alone. The index leaves out the defects' absorption, below the Tauc gap or under 0.25 eV in r²SCAN. A nearly gapless cell's index can be a fifth from the others'.", "check_against_measurements": {"summary": "Against measurements on chalcogenide films and glasses, this method's mean error, and its root-mean-square error in a change, were: density 3% low and 4% (32 cases, and 1 with no value); Young's modulus 14% low and 20% (32 cases); index 7% high and 11% (18 cases); dielectric constant κ 4% high and 24% (8 cases, and 2 with no value); Tauc gap 22% low and 29% (27 cases). Over amorphous materials of all sorts, they were 1% high and 2% for 50 bond lengths, and 1% high and 13% for 53 coordination numbers. Between like materials the Tauc gap did no better than predicting no change. There were too few cases to judge dielectric constant κ. No formation energy or thermal conductivity was compared.", "properties": {"density": {"bar": "met", "least_change_taken_as_resolved": "10%"}, "Young's modulus": {"bar": "missed, with an error in a change of 20%, against a bar of 13% and 44% for predicting no change", "least_change_taken_as_resolved": "22%"}, "refractive index": {"bar": "missed, with an error in a change of 11%, against a bar of 3.5% and 22% for predicting no change", "least_change_taken_as_resolved": "13%"}, "mean bond length": {"bar": "missed, with an error in a change of 2.7% among films, against a bar of 2% and 22% for predicting no change", "least_change_taken_as_resolved": "4%"}, "mean coordination number": {"bar": "missed, with an error in a change of 13% (15% among films), against a bar of 10% and 69% for predicting no change", "least_change_taken_as_resolved": "17%"}}, "failed": {"Tauc gap, between like materials": "an error in a change of 29%, against a bar of 9% and 24% for predicting no change"}}, "atoms_in_the_cell": {"Ge": 31, "Se": 34, "Si": 35}, "density_g_per_cm3": 3.972, "youngs_modulus_gpa": 50.677, "mean_coordination": 3.32, "mean_bond_length_angstrom": 2.4, "formation_energy_ev_per_atom": -0.062, "bulk_modulus_gpa": 32.004, "shear_modulus_gpa": 20.499, "failures": [], "structure_from_the_learned_potential": {"cubic_cell_side_angstrom": 13.508, "positions_angstrom": {"Ge": [[8.67, 4.623, 5.63], [7.512, 7.013, 9.193], [6.131, 4.993, 8.743], [2.72, 12.534, 9.688], [0.866, 6.864, 5.796], [1.752, 0.446, 7.884], [5.967, 3.506, 10.686], [8.309, 1.869, 8.303], [0.287, 2.289, 10.875], [6.593, 11.144, 8.975], [3.674, 5.102, 13.444], [7.041, 3.481, 7.043], [5.274, 2.666, 5.457], [1.817, 0.467, 11.486], [4.209, 7.778, 2.394], [5.28, 6.917, 0.301], [12.437, 8.858, 6.363], [5.819, 8.74, 8.571], [2.276, 3.993, 8.267], [5.238, 12.964, 12.623], [9.76, 3.232, 3.924], [5.579, 6.816, 4.244], [3.66, 1.386, 12.776], [7.992, 6.42, 4.011], [4.378, 5.025, 5.348], [0.222, 3.179, 7.117], [12.551, 5.173, 6.214], [6.645, 1.167, 9.965], [13.28, 6.601, 12.89], [4.003, 5.643, 7.676], [10.647, 0.896, 4.001]], "Se": [[6.181, 12.231, 5.45], [10.369, 9.405, 8.126], [6.782, 2.055, 3.597], [4.54, 10.22, 2.385], [10.493, 8.057, 11.74], [8.088, 9.579, 0.905], [11.165, 10.954, 0.664], [10.228, 5.006, 9.435], [11.159, 0.423, 6.26], [1.026, 9.209, 0.504], [0.397, 7.929, 3.592], [4.552, 3.921, 1.89], [3.659, 2.05, 8.12], [11.971, 4.408, 3.884], [7.389, 13.494, 0.05], [9.096, 12.829, 3.162], [12.671, 0.592, 2.865], [11.674, 4.739, 12.618], [5.985, 8.683, 6.001], [11.527, 13.329, 9.506], [7.535, 3.942, 12.477], [1.043, 12.535, 13.44], [9.265, 3.774, 1.671], [8.396, 11.205, 10.748], [3.356, 0.459, 2.8], [11.261, 1.092, 13.252], [2.632, 12.878, 5.888], [3.254, 7.164, 10.914], [11.324, 10.49, 4.801], [12.897, 10.552, 10.835], [10.826, 7.322, 1.914], [0.637, 10.397, 7.241], [0.083, 7.161, 9.057], [5.247, 9.271, 12.231]], "Si": [[1.112, 6.224, 10.911], [10.339, 5.507, 7.162], [7.904, 11.738, 6.937], [13.49, 2.707, 3.244], [8.203, 0.084, 11.455], [9.189, 7.49, 7.515], [10.362, 1.029, 11.138], [4.42, 10.909, 0.203], [8.255, 8.266, 5.529], [10.228, 8.866, 0.376], [10.287, 2.715, 9.455], [3.576, 7.768, 8.677], [3.219, 1.335, 4.945], [2.009, 6.567, 2.753], [12.79, 2.808, 12.941], [8.922, 0.31, 6.695], [8.887, 6.025, 1.765], [1.432, 5.491, 0.754], [7.534, 6.119, 13.251], [0.897, 3.238, 1.173], [2.323, 10.628, 12.793], [3.064, 2.216, 1.397], [1.556, 8.93, 8.715], [3.821, 3.509, 11.68], [9.481, 10.187, 6.051], [13.095, 10.721, 13.055], [8.256, 7.507, 11.467], [1.837, 4.021, 10.553], [5.129, 12.755, 10.137], [7.673, 0.274, 4.691], [2.173, 5.12, 4.608], [7.514, 9.556, 12.219], [12.422, 1.93, 8.908], [1.7, 10.485, 10.489], [1.446, 2.902, 5.013]]}}, "structure_relaxed_by_dft": {"cubic_cell_side_angstrom": 13.526, "positions_angstrom": {"Ge": [[8.646, 4.63, 5.612], [7.475, 7.002, 9.24], [6.117, 4.968, 8.78], [2.801, 12.488, 9.716], [0.863, 6.944, 5.844], [1.826, 0.456, 7.961], [6.003, 3.46, 10.729], [8.318, 1.879, 8.293], [0.366, 2.323, 10.905], [6.686, 11.172, 8.979], [3.779, 5.015, 0.087], [7.013, 3.488, 7.037], [5.24, 2.647, 5.481], [1.833, 0.422, 11.457], [4.217, 7.653, 2.278], [5.168, 7.004, 0.108], [12.424, 8.866, 6.448], [5.863, 8.781, 8.581], [2.288, 4.019, 8.302], [5.259, 13.071, 12.713], [9.825, 3.253, 3.942], [5.519, 6.841, 4.211], [3.618, 1.381, 12.808], [7.913, 6.428, 4.008], [4.4, 5.01, 5.338], [0.236, 3.166, 7.126], [12.599, 5.196, 6.267], [6.639, 1.133, 9.957], [13.311, 6.727, 13.047], [4.01, 5.665, 7.671], [10.664, 0.907, 3.972]], "Se": [[6.164, 12.302, 5.475], [10.298, 9.369, 8.171], [6.761, 2.053, 3.597], [4.675, 10.15, 2.248], [10.463, 7.995, 11.714], [8.053, 9.597, 0.775], [11.179, 10.911, 0.631], [10.169, 5.019, 9.45], [11.182, 0.475, 6.248], [1.103, 9.271, 0.602], [0.299, 7.823, 3.547], [4.431, 3.69, 1.994], [3.723, 2.083, 8.219], [12.001, 4.468, 3.895], [7.476, 13.519, 0.043], [9.102, 12.847, 3.171], [12.711, 0.596, 2.874], [11.75, 4.794, 12.475], [5.941, 8.779, 6.054], [11.637, 13.401, 9.515], [7.643, 3.913, 12.458], [1.029, 12.568, 13.455], [9.317, 3.782, 1.689], [8.604, 11.27, 10.671], [3.191, 0.308, 2.814], [11.255, 1.142, 13.242], [2.671, 12.878, 5.953], [3.344, 7.251, 10.983], [11.315, 10.516, 4.865], [12.944, 10.54, 10.859], [10.761, 7.339, 1.909], [0.611, 10.404, 7.333], [0.083, 7.15, 9.165], [5.308, 9.739, 11.8]], "Si": [[1.172, 6.304, 11.071], [10.338, 5.467, 7.168], [7.911, 11.759, 6.894], [13.496, 2.725, 3.26], [8.253, 0.08, 11.44], [9.135, 7.438, 7.558], [10.394, 1.072, 11.121], [4.5, 10.931, 0.112], [8.183, 8.25, 5.577], [10.196, 8.845, 0.315], [10.293, 2.74, 9.438], [3.613, 7.787, 8.722], [3.191, 1.292, 4.919], [1.991, 6.506, 2.767], [12.799, 2.86, 12.935], [8.947, 0.316, 6.669], [8.83, 6.023, 1.755], [1.499, 5.451, 0.743], [7.4, 6.094, 13.3], [0.845, 3.241, 1.166], [2.348, 10.678, 12.826], [2.927, 2.085, 1.423], [1.556, 8.9, 8.76], [3.869, 3.521, 11.761], [9.461, 10.158, 6.077], [13.144, 10.696, 13.087], [8.198, 7.495, 11.522], [1.906, 4.109, 10.618], [5.184, 12.699, 10.257], [7.672, 0.306, 4.684], [2.146, 5.138, 4.687], [7.54, 9.65, 12.084], [12.474, 2.025, 8.943], [1.741, 10.462, 10.534], [1.45, 2.88, 5.011]]}}, "run_times": ["melt and quench on a learned NEP in LAMMPS, and an anneal on PET-MAD-S 1.6, 6 runs (100 atoms): 924 to 1,004 s each on 4 vCPUs (Intel Xeon).", "r²SCAN+rVV10 relaxation in VASP, 6 runs (100 atoms): 297 to 958 s each on 16 vCPUs (AMD EPYC, Intel Xeon).", "r²SCAN response to a field in VASP, 3 runs (100 atoms): 1,012 to 1,735 s each on 16 vCPUs (AMD EPYC, Intel Xeon).", "r²SCAN+rVV10 force constants in VASP, 3 runs (100 atoms): 382 to 857 s each on 16 vCPUs (AMD EPYC, Intel Xeon).", "r²SCAN+rVV10 elastic constants in VASP, 6 runs (100 atoms): 607 to 812 s each on 16 vCPUs (AMD EPYC, Intel Xeon).", "HSE06 levels in VASP, 4 runs (100 atoms): 109 to 154 s each on 16 vCPUs (AMD EPYC, Intel Xeon).", "r²SCAN optical spectrum in VASP, 4 runs (100 atoms): 323 to 518 s each on 16 vCPUs (AMD EPYC, Intel Xeon).", "r²SCAN response to a field in VASP, with no result: 64 s on 16 vCPUs (Intel Xeon)."]}